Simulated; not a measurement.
{"formula": "AlGe", "space_group": "P-1", "property": "electric field gradients and quadrupole couplings", "method": {"name": "r²SCAN", "program": "dft", "known_error": "In our tests on 74 crystals, 83 quadrupole couplings of various elements lay typically 10% from the measured ones, and within 25% four times in five, though small ones can be far off."}, "notes": ["The gradients are for atoms at rest. Vzz is the tensor's principal value of largest size. A coupling is the size of eQVzz/h, for the isotope's tabulated quadrupole moment Q (Stone, IAEA, INDC(NDS)-0833, 2021)."], "caution": "Some of these results are doubtful; see the notes after them.", "structure": {"cell": {"a": 4.242, "b": 4.25, "c": 5.83, "alpha": 69.37, "beta": 72.01, "gamma": 60.81}, "sites": [["Al", "2i", 0.2377, 0.1179, 0.3067], ["Ge", "2i", 0.0796, 0.1924, 0.7865]], "relaxed_in": "r²SCAN", "starting_structure": "a calculated one from the Alexandria database"}, "values": {"sites": {"Al": {"Vzz_1e21_V_per_m2": 3.27, "asymmetry": 0.35, "Vzz_axis": "at 81° to its shortest bond (to Ge)", "isotope": "27Al", "quadrupole_coupling_size_MHz": 11.6, "highest_NQR_line_MHz": 3.4}, "Ge": {"Vzz_1e21_V_per_m2": 10.9, "asymmetry": 0.5, "isotope": "73Ge", "quadrupole_coupling_size_MHz": 51.6, "highest_NQR_line_MHz": 8.42}}}, "ground_state": {"method": "r²SCAN", "program": "dft", "energy_above_hull_meV_per_atom": 51, "magnetic_order": "none"}, "notes_on_the_results": {"notes": ["By Löwdin's projections, Al's p orbital along the axis of Vzz holds 0.51 electrons, and the two across it 0.64 each on average. These counts move charge from anions to cations, so they compare only between sites with like neighbours, and to about 0.03 electron. In our tests an imbalance of under 0.2 electron followed the gradient poorly.", "At Ge, a coarser mesh of k-points may change the gradient by up to a quarter, or by 0.04 × 10²¹ V/m² where it is small.", "The remaining notes are on the crystal's structure and ground state.", "The ground state's bands, in r²SCAN, touch or overlap only slightly, and that functional can close a real gap."]}, "run_times": {"this_property": ["r²SCAN single point with electric field gradients, 2 runs (4 atoms): 21 s (5,054 k-points) and 59 s (12,844 k-points) on 16 vCPUs (AMD EPYC).", "r²SCAN single point (4 atoms, 2,560 k-points): 18 s on 16 vCPUs (AMD EPYC).", "Together these used 26 vCPU-minutes."]}}